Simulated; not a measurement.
{"formula": "CrCl2", "space_group": "Pnnm", "property": "refractive index and optical absorption", "method": {"name": "r²SCAN+U by independent particles, moved to HSE06's gap, without excitons, local fields, phonons or spin–orbit coupling", "program": "dft", "known_error": "We have no test on magnets, and in our tests on 54 other crystals with direct gaps over 1.2 eV, it missed the refractive index measured below the gap by 3% on average."}, "notes": ["In a magnet one shift for all transitions is crude, and those within an ion's own shell, which colour many such crystals, are missing. Its magnetic order, with its orbitals, has less symmetry than the given structure, and so adds to any difference between polarisations. Domains, or warmth, would average that part out.", "The onsets share the error of HSE06's gap. In our tests on 44 magnetic insulators of 3d metals, HSE06 missed the measured gap, mostly an edge of absorption, by 0.7 eV on average, and was usually too wide.", "The remaining notes are on the crystal's structure and ground state.", "In our tests on five chlorides and bromides, the gap in r²SCAN with a U was up to 1.5 eV too narrow.", "r²SCAN+U can choose the wrong magnetic order, or give one to a crystal that really has none."], "caution": "Some of these results are doubtful; see the notes after them.", "values": {"refractive_index_at_long_wavelengths": 1.82, "electronic_permittivity": 3.32, "refractive_index_at_589_nm": 1.86, "refractive_index_at_589_nm_by_polarisation": {"along a": 1.84, "along b": 1.82, "along c": 1.92}, "birefringence_at_long_wavelengths": 0.098, "birefringence_at_589_nm": 0.107, "abbe_number": 26, "onset_of_direct_absorption_at_1_per_μm_eV": 3.63, "onset_above_band_gap_eV": 0.11, "onset_of_direct_absorption_at_10_per_μm_eV": 3.72, "direct_absorption_at_589_nm_per_μm": 0, "efficiency_of_an_ideal_solar_cell_0.5_μm_thick_by_direct_absorption_percent": 0.7}, "structure": {"cell": {"a": 6.046, "b": 6.71, "c": 3.472}, "sites": [["Cr", "2a", 0, 0, 0], ["Cl", "4g", 0.2765, 0.3607, 0]], "relaxed_in": "r²SCAN+U (U = 1 eV on Cr)", "starting_structure": "a measured one from the Crystallography Open Database"}, "ground_state": {"method": "r²SCAN+U", "program": "dft", "energy_above_hull_meV_per_atom": 0, "magnetic_order": "antiferromagnetic"}, "notes_on_the_results": {"notes": ["Every transition is moved up by 1.65 eV, which makes the least direct gap 3.63 eV, as in HSE06. The band gap in HSE06 is 3.53 eV, and without phonons nothing is absorbed between the two.", "The transition across r²SCAN+U's least direct gap is forbidden or nearly so: its Kane energy 2|p|²/m is under 0.01 eV. No transition at that point up to 3.0 eV higher has a mean Kane energy of 1 eV. But absorption is strong just above that gap, so the transition across the least direct gap doesn't describe the edge.", "The polarisations' onsets lie close together: their spread, from where one reaches 1 per μm to where all do, is 0.07 eV.", "Up to 11 eV, the mean ε₂, smoothed, has peaks of 1.5 at 3.8 eV, 3.3 at 6.9 eV, 4.2 at 8.8 eV and 2.9 at 10.2 eV.", "The order of its spins splits polarisations that the given structure makes alike, so the spread of the onsets is unsure, and the birefringence may owe something to that order.", "The remaining notes are on the crystal's structure and ground state.", "The lowest calculated mixture of competing phases rests on the fitted energy of Cr, with which that metal's compounds are usually off by 0.1 eV for each of its atoms, and seldom by over 0.3. Alloys and other metal-rich compounds of Cr are left out in r²SCAN+U, and one of them might lower the mixture.", "In its magnetic order, a distortion strains the crystal by up to 0.6%, which is averaged out in the structure that is given."]}, "run_times": {"this_property": ["HSE06 single point with band energies (12 atoms, 30 k-points, bands at 8 k-points, spin-polarised): 35 s on 16 vCPUs (AMD EPYC).", "r²SCAN+U single point with independent-particle optics, 2 runs (12 atoms, 128 k-points, spin-polarised): 18 s (1 k-point for the optics, 41 empty bands) and 6.8 min (73 empty bands) on 16 vCPUs (AMD EPYC).", "Together these used 2.1 vCPU-hours."]}}